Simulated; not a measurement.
{"formula": "MgCu5In7", "space_group": "Imm2", "property": "electric field gradients and quadrupole couplings", "method": {"name": "r²SCAN", "program": "dft", "known_error": "In our tests on 74 crystals, 83 quadrupole couplings of various elements lay typically 10% from the measured ones, and within 25% four times in five, though small ones can be far off."}, "notes": ["The gradients are for atoms at rest. Vzz is the tensor's principal value of largest size. A coupling is the size of eQVzz/h, for the isotope's tabulated quadrupole moment Q (Stone, IAEA, INDC(NDS)-0833, 2021). A site's number counts its element's sites in the structure's order.", "Spin–orbit coupling is left out, which can move the gradients at and beside In. In our tests it moved some heavy elements' by next to nothing, and Bi's in Bi₂Se₃ by over half."], "caution": "Some of these results are doubtful; see the notes after them.", "values": {"sites": {"Mg": {"Vzz_1e21_V_per_m2": -0.82, "asymmetry": 0.13, "isotope": "25Mg", "quadrupole_coupling_size_MHz": 3.97, "highest_NQR_line_MHz": 1.19}, "Cu1": {"Vzz_1e21_V_per_m2": 2.8, "asymmetry": 0.91, "Vzz_axis": "along c", "isotope": "63Cu", "quadrupole_coupling_size_MHz": 14.9, "highest_NQR_line_MHz": 8.41}, "Cu2": {"Vzz_1e21_V_per_m2": 1.98, "asymmetry": 0.66, "Vzz_axis": "along c", "isotope": "63Cu", "quadrupole_coupling_size_MHz": 10.5, "highest_NQR_line_MHz": 5.64}, "In1": {"Vzz_1e21_V_per_m2": 3.79, "asymmetry": 0.59, "isotope": "115In", "quadrupole_coupling_size_MHz": 70.7, "highest_NQR_line_MHz": 11.4}, "In2": {"Vzz_1e21_V_per_m2": -11.4, "asymmetry": 0.58, "isotope": "115In", "quadrupole_coupling_size_MHz": 212, "highest_NQR_line_MHz": 34.4}, "In3": {"Vzz_1e21_V_per_m2": 9.2, "asymmetry": 0.26, "isotope": "115In", "quadrupole_coupling_size_MHz": 172, "highest_NQR_line_MHz": 28.5}, "In4": {"Vzz_1e21_V_per_m2": 7.55, "asymmetry": 0.3, "isotope": "115In", "quadrupole_coupling_size_MHz": 141, "highest_NQR_line_MHz": 23.3}, "In5": {"Vzz_1e21_V_per_m2": -7.7, "asymmetry": 0.02, "isotope": "115In", "quadrupole_coupling_size_MHz": 144, "highest_NQR_line_MHz": 23.9}}}, "structure": {"cell": {"a": 5.537, "b": 9.036, "c": 9.74}, "sites": [["Mg", "2a", 0, 0, 0], ["Cu", "2b", 0, 0.5, 0.333], ["Cu", "8e", 0.2388, 0.2357, 0.8489], ["In", "2a", 0, 0, 0.4118], ["In", "2a", 0, 0, 0.7126], ["In", "2b", 0, 0.5, 0.8376], ["In", "4d", 0, 0.3272, 0.5782], ["In", "4d", 0, 0.3158, 0.1097]], "relaxed_in": "r²SCAN", "starting_structure": "a guess, made by putting other elements into a known structure and scaling its cell"}, "ground_state": {"method": "r²SCAN", "program": "dft", "energy_above_hull_meV_per_atom": 102, "magnetic_order": "none"}, "notes_on_the_results": {"notes": ["At Cu2, a coarser mesh of k-points changes the gradient by 12%.", "By Löwdin's projections, Cu1's d orbitals hold 9.77 electrons, and dxy + dx²−y² − (dxz + dyz)/2 − dz² is +0.01, with z along the axis of Vzz; Cu2's d orbitals hold 9.77 electrons, and dxy + dx²−y² − (dxz + dyz)/2 − dz² is 0.00, with z along the axis of Vzz. These counts move charge from anions to cations, so they compare only between sites with like neighbours, and to about 0.03 electron. A positive imbalance makes Vzz more positive, but uneven p orbitals, which aren't counted, often outweigh it.", "At Mg, In1, In2, In3, In4 and In5, a coarser mesh of k-points may change the gradient by up to a quarter, or by 0.04 × 10²¹ V/m² where it is small.", "Where the asymmetry is near 1, Vzz's sign and axis say little.", "The remaining notes are on the crystal's structure and ground state.", "The crystal's relaxation moved far from the starting structure."]}, "run_times": {"this_property": ["r²SCAN single point with electric field gradients, 2 runs (13 atoms): 34 s (360 k-points) and 78 s (768 k-points) on 16 vCPUs (Intel Xeon).", "r²SCAN single point (13 atoms, 360 k-points): 54 s on 16 vCPUs (Intel Xeon).", "Together these used 44 vCPU-minutes."]}}